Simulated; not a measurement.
{"material": "amorphous SiO₂/largely crystalline HfO₂ with an oxide layer of 50% B and 50% Zr", "family": "dipole layers between amorphous silica and largely crystalline hafnia", "design": {"dopant": "B", "codopant": "Zr", "share": 50}, "added_cations_1e14_per_cm2": {"B": 3.63, "Zr": 3.63}, "method": "Learned potentials made this structure. NEP89 quenched the two films, and PET-MAD relaxed them, and then, with every mass set to 25 u, melted the middle of the stack at 5000 K, held it at 3200 K for 4.5 ps, cooled it to 1400 K in 9 ps and then to 100 K, and relaxed it. r²SCAN at 500 eV (PAW, Γ point, dipole correction) then relaxed it for up to 12 steps, towards 0.12 eV/Å. Atoms tagged 0 stayed where the potentials put them, and those tagged 2 moved as one body. The undoped stacks' and crystalline oxides' values were calculated beforehand in the DFT code, with the same PAW files. A threshold shift is the vacuum step of a blank, which is the same stack with a layer of HfO₂, less this stack's.", "check_against_measurements": "This method missed its check: for six elements, differences between mean shifts were 0.32 V off, where 0.25 was allowed and predicting no change gives 0.44. That supports a large change's direction, and not its size. The other quantities are unchecked. No measured shift was compared for B. No measured shift was compared for Zr.", "limits": "There is no silicon channel, gate metal or fixed charge, and the layer was put at the interface by hand. The potentials have no explicit long-range electrostatics. PET-MAD's energies favour large dipoles more than r²SCAN's do, so it probably exaggerates differences between layers. The slab's free faces can set its gap. The melt's height is fixed by an assumed volume for each oxide, which the added thickness mostly repeats.", "note": "This is one small glass. Its step scatters from glass to glass by 0.6 to 1.2 V, depending on the layer, so only the mean of many is a prediction. A state's shares are as the DFT code divides it among the atoms, and another division would give other shares.", "zero_of_the_shifts": "The blank only adds HfO₂ to HfO₂, which should shift nothing, yet its vacuum step lies 0.26 ± 0.05 V from that of the stack with no layer, for an unknown cause. So the zero of these shifts is unsure by about that much, and those from the blank were mostly more negative than the measured ones. This layer's mean shift is negative from the blank and positive from the stack with no layer, so the calculation doesn't show which way it moves a threshold.", "threshold_shift_of_all_cells_V": {"mean": -0.126, "standard_error": 0.064, "cells": 127, "mean_from_the_stack_with_no_layer": 0.138}, "r2SCAN": {"vacuum_step_hafnia_less_silica_eV": 0.729, "slab_gap_eV": 2.555, "highest_filled_state_shares": {"O": 0.94, "Si": 0.0, "Hf": 0.06, "B": 0.0, "Zr": 0.0}, "lowest_empty_state_shares": {"O": 0.61, "Si": 0.39, "Hf": 0.0, "B": 0.0, "Zr": 0.0}, "threshold_shift_V": -1.705, "largest_force_left_eV_per_angstrom": 0.095, "dopants": {"B": {"effective_coordination_number": 2.98, "oxygen_bond_angstrom": 1.367, "share_of_its_oxygens_on_Si": 0.55, "share_of_its_oxygens_on_Hf": 0.27}, "Zr": {"effective_coordination_number": 5.73, "oxygen_bond_angstrom": 2.107, "share_of_its_oxygens_on_Si": 0.33, "share_of_its_oxygens_on_Hf": 0.61}}, "Si_O_Si_bridges": 38, "oxygens_on_one_Si": 19, "O_O_bonds": 0}, "structure_from_the_learned_potentials": {"cell_angstrom": [10.5, 10.5, 29.0], "elements": "O O O O O O Si O Si Si Si O O O O O Si Si Si O O O O O O Si Si Si O O O Si O O O O Si O O O O Si O O O O Si Si O O Si Si O O Si O O O O O Si Si Si Si O O O Si O O O Si O O Hf O O Hf O Hf O O O Hf O Hf O O O O Hf O Hf Hf Hf Hf O O O O O O Hf O O O Hf O Hf O O O O Hf O O Hf Hf O O O Hf O O Hf O Hf O O O Hf Hf O O O Hf Hf O O O O Hf O O O B O O O B O B Zr Zr O O O O O O O O Zr Zr O B", "tags": "1011100110110100010100100110001000010111100100001000111100111110010101012111221222212211122121112112112221111211222212122112211221112212211122211111111111111111111111", "positions_angstrom": [[3.785, 7.174, 12.633], [5.072, 6.774, 6.43], [4.282, 7.286, 9.641], [8.5, 5.755, 12.022], [10.057, 9.668, 12.243], [7.881, 7.636, 6.093], [1.552, 8.604, 6.436], [5.783, 9.087, 10.515], [3.229, 6.011, 9.61], [4.148, 9.952, 6.268], [7.44, 1.244, 11.315], [3.622, 5.128, 10.91], [2.979, 3.093, 6.337], [7.922, 5.55, 14.445], [3.766, 5.393, 8.16], [9.77, 1.144, 8.525], [4.413, 2.364, 6.569], [4.824, 10.202, 11.271], [8.202, 1.289, 8.929], [9.439, 3.603, 13.303], [1.189, 4.68, 7.919], [5.832, 3.13, 6.261], [1.431, 9.971, 14.232], [2.469, 7.542, 7.3], [9.342, 5.638, 5.372], [10.436, 10.34, 13.705], [2.51, 3.283, 16.826], [9.357, 4.074, 5.819], [6.7, 7.83, 8.285], [0.802, 9.751, 7.299], [9.07, 7.939, 10.491], [0.252, 5.694, 8.78], [4.373, 0.968, 5.721], [9.897, 6.681, 7.78], [2.63, 5.498, 5.837], [6.869, 6.552, 10.337], [3.447, 0.871, 8.722], [7.541, 2.27, 10.019], [0.376, 9.814, 9.831], [4.722, 4.907, 13.43], [10.424, 1.466, 13.475], [7.42, 2.819, 6.541], [1.883, 1.278, 8.539], [9.234, 9.813, 14.606], [0.444, 3.66, 5.731], [4.423, 2.023, 8.157], [1.805, 4.212, 6.462], [0.62, 0.262, 8.538], [5.976, 0.817, 11.68], [3.784, 10.035, 7.861], [9.432, 7.019, 6.24], [6.34, 7.835, 6.707], [4.051, 9.771, 12.578], [9.524, 5.392, 9.804], [5.855, 7.676, 9.704], [1.58, 6.315, 9.637], [8.34, 2.939, 5.133], [7.462, 1.465, 7.474], [2.604, 1.99, 15.872], [3.818, 0.48, 10.242], [3.572, 5.579, 12.495], [8.476, 6.407, 10.583], [6.101, 4.725, 17.684], [3.541, 6.37, 6.885], [8.438, 3.956, 7.217], [8.295, 0.049, 10.294], [2.795, 9.296, 5.563], [9.068, 5.159, 13.378], [5.598, 9.187, 6.143], [8.275, 1.695, 12.557], [0.24, 7.899, 5.696], [9.622, 9.414, 10.752], [7.797, 3.083, 21.849], [3.63, 2.951, 18.033], [2.666, 6.728, 19.767], [1.097, 9.963, 18.107], [7.796, 10.084, 21.85], [3.958, 1.33, 22.346], [1.223, 1.354, 19.782], [1.293, 6.579, 23.442], [7.84, 1.332, 23.806], [10.325, 6.581, 22.048], [10.324, 3.08, 22.05], [7.769, 2.867, 19.75], [2.587, 4.829, 23.818], [1.293, 3.079, 23.442], [2.689, 8.68, 16.074], [1.998, 5.222, 12.901], [8.969, 1.296, 20.206], [7.84, 4.831, 23.805], [6.547, 3.078, 23.436], [1.245, 8.408, 20.044], [9.21, 4.83, 22.334], [2.417, 3.127, 19.764], [3.46, 8.533, 14.066], [7.444, 9.938, 19.65], [0.147, 1.329, 23.862], [8.686, 4.78, 20.123], [6.388, 3.212, 18.22], [5.401, 1.328, 23.867], [8.985, 10.018, 18.309], [6.048, 5.59, 19.039], [1.293, 10.078, 23.442], [0.146, 4.83, 23.864], [2.547, 6.582, 21.86], [10.377, 5.312, 16.509], [10.311, 8.372, 18.624], [3.5, 7.11, 17.873], [5.089, 1.376, 18.203], [10.323, 10.079, 22.051], [5.974, 9.908, 17.994], [3.776, 1.327, 20.15], [5.071, 10.079, 22.054], [6.547, 6.578, 23.435], [2.588, 1.332, 23.819], [5.4, 8.328, 23.867], [4.537, 8.722, 17.116], [9.21, 1.33, 22.334], [7.762, 8.288, 15.613], [2.545, 3.084, 21.859], [7.798, 6.583, 21.849], [7.535, 6.677, 19.81], [3.561, 4.882, 20.212], [2.588, 8.331, 23.816], [3.96, 8.329, 22.345], [5.586, 1.41, 16.245], [1.847, 0.175, 16.214], [5.4, 4.829, 23.867], [7.839, 8.33, 23.804], [8.924, 6.7, 18.281], [2.445, 10.118, 19.735], [10.242, 1.207, 18.354], [0.146, 8.328, 23.864], [5.071, 3.079, 22.054], [8.97, 8.324, 20.238], [6.547, 10.078, 23.436], [9.211, 8.329, 22.334], [2.465, 4.774, 16.227], [6.466, 1.249, 19.728], [0.013, 7.914, 16.572], [5.072, 6.578, 22.053], [3.958, 4.829, 22.346], [2.545, 10.085, 21.86], [9.141, 2.966, 18.266], [1.072, 6.503, 18.472], [7.978, 9.523, 15.096], [4.839, 7.366, 15.291], [3.725, 8.43, 20.212], [1.209, 3.189, 17.886], [1.266, 6.061, 13.674], [0.116, 1.026, 16.424], [5.786, 0.304, 15.504], [10.245, 4.747, 18.525], [1.787, 6.679, 16.52], [4.714, 9.909, 15.32], [1.862, 7.054, 14.4], [0.965, 4.513, 20.051], [6.441, 8.258, 19.846], [10.386, 6.011, 13.801], [7.027, 0.008, 14.979], [5.009, 4.643, 16.484], [3.502, 10.424, 17.847], [8.91, 6.642, 16.164], [5.779, 5.644, 14.985], [7.201, 5.536, 16.756], [9.408, 2.269, 13.136]]}, "structure_after_r2SCAN": {"cell_angstrom": [10.5, 10.5, 29.0], "elements": "O O O O O O Si O Si Si Si O O O O O Si Si Si O O O O O O Si Si Si O O O Si O O O O Si O O O O Si O O O O Si Si O O Si Si O O Si O O O O O Si Si Si Si O O O Si O O O Si O O Hf O O Hf O Hf O O O Hf O Hf O O O O Hf O Hf Hf Hf Hf O O O O O O Hf O O O Hf O Hf O O O O Hf O O Hf Hf O O O Hf O O Hf O Hf O O O Hf Hf O O O Hf Hf O O O O Hf O O O B O O O B O B Zr Zr O O O O O O O O Zr Zr O B", "tags": "1011100110110100010100100110001000010111100100001000111100111110010101012111221222212211122121112112112221111211222212122112211221112212211122211111111111111111111111", "positions_angstrom": [[3.782, 7.122, 12.664], [5.072, 6.774, 6.43], [4.298, 7.276, 9.627], [8.52, 5.661, 12.028], [9.995, 9.835, 12.245], [7.881, 7.636, 6.093], [1.552, 8.604, 6.436], [5.765, 9.089, 10.524], [3.24, 6.008, 9.625], [4.148, 9.952, 6.268], [7.377, 1.282, 11.292], [3.627, 5.111, 10.905], [2.979, 3.093, 6.337], [7.855, 5.772, 14.456], [3.766, 5.393, 8.16], [9.77, 1.144, 8.525], [4.413, 2.364, 6.569], [4.78, 10.177, 11.307], [8.202, 1.289, 8.929], [9.181, 3.614, 13.576], [1.189, 4.68, 7.919], [5.832, 3.13, 6.261], [1.211, 9.966, 14.341], [2.469, 7.542, 7.3], [9.342, 5.638, 5.372], [10.237, 10.334, 13.815], [2.271, 3.203, 16.943], [9.357, 4.074, 5.819], [6.7, 7.83, 8.285], [0.802, 9.751, 7.299], [9.092, 7.943, 10.584], [0.252, 5.694, 8.78], [4.373, 0.968, 5.721], [9.897, 6.681, 7.78], [2.63, 5.498, 5.837], [6.896, 6.577, 10.359], [3.447, 0.871, 8.722], [7.511, 2.285, 9.981], [0.345, 9.8, 9.815], [4.713, 4.816, 13.42], [10.155, 1.469, 13.741], [7.42, 2.819, 6.541], [1.883, 1.278, 8.539], [9.018, 9.619, 14.546], [0.444, 3.66, 5.731], [4.423, 2.023, 8.157], [1.805, 4.212, 6.462], [0.62, 0.262, 8.538], [5.923, 0.827, 11.64], [3.784, 10.035, 7.861], [9.432, 7.019, 6.24], [6.34, 7.835, 6.707], [4.056, 9.722, 12.633], [9.525, 5.409, 9.798], [5.867, 7.682, 9.725], [1.59, 6.316, 9.619], [8.34, 2.939, 5.133], [7.462, 1.465, 7.474], [2.357, 1.896, 16.005], [3.78, 0.439, 10.24], [3.576, 5.531, 12.513], [8.495, 6.405, 10.638], [5.944, 4.703, 17.737], [3.541, 6.37, 6.885], [8.438, 3.956, 7.217], [8.27, 0.069, 10.273], [2.795, 9.296, 5.563], [9.003, 5.202, 13.478], [5.598, 9.187, 6.143], [8.188, 1.77, 12.518], [0.24, 7.899, 5.696], [9.604, 9.447, 10.782], [7.585, 3.025, 21.99], [3.388, 2.885, 18.153], [2.472, 6.685, 19.892], [0.911, 9.887, 18.244], [7.584, 10.026, 21.991], [3.746, 1.271, 22.488], [1.012, 1.291, 19.897], [1.081, 6.52, 23.583], [7.628, 1.273, 23.948], [10.113, 6.522, 22.189], [10.112, 3.022, 22.191], [7.565, 2.821, 19.896], [2.376, 4.771, 23.959], [1.081, 3.02, 23.583], [2.589, 8.636, 16.104], [2.004, 5.17, 12.9], [8.759, 1.236, 20.341], [7.628, 4.772, 23.946], [6.335, 3.02, 23.577], [1.047, 8.336, 20.182], [8.998, 4.771, 22.475], [2.179, 3.08, 19.902], [3.492, 8.437, 14.173], [7.249, 9.904, 19.824], [-0.065, 1.271, 24.003], [8.424, 4.745, 20.219], [6.112, 3.254, 18.457], [5.189, 1.27, 24.008], [8.797, 9.948, 18.468], [5.864, 5.792, 18.912], [1.081, 10.02, 23.583], [-0.066, 4.772, 24.005], [2.335, 6.524, 22.001], [10.195, 5.306, 16.592], [10.131, 8.309, 18.758], [3.262, 7.09, 17.966], [4.86, 1.337, 18.394], [10.111, 10.02, 22.192], [5.777, 9.846, 18.196], [3.565, 1.268, 20.275], [4.859, 10.02, 22.196], [6.335, 6.519, 23.576], [2.376, 1.274, 23.96], [5.188, 8.269, 24.008], [4.364, 8.697, 17.286], [8.998, 1.271, 22.476], [7.574, 8.315, 15.856], [2.333, 3.025, 22.0], [7.586, 6.524, 21.99], [7.338, 6.669, 19.951], [3.336, 4.826, 20.327], [2.376, 8.273, 23.957], [3.748, 8.27, 22.486], [5.415, 1.359, 16.451], [1.613, 0.073, 16.328], [5.188, 4.77, 24.008], [7.627, 8.272, 23.945], [8.7, 6.67, 18.372], [2.246, 10.059, 19.876], [10.02, 1.141, 18.485], [-0.066, 8.269, 24.005], [4.859, 3.02, 22.196], [8.79, 8.238, 20.363], [6.335, 10.019, 23.578], [8.999, 8.27, 22.475], [2.26, 4.695, 16.335], [6.263, 1.215, 19.875], [-0.114, 7.885, 16.674], [4.86, 6.52, 22.194], [3.746, 4.77, 22.487], [2.333, 10.027, 22.001], [8.909, 2.896, 18.388], [0.88, 6.423, 18.593], [7.826, 9.494, 15.244], [4.767, 7.257, 15.329], [3.527, 8.378, 20.33], [0.966, 3.128, 17.986], [1.278, 5.991, 13.705], [-0.132, 0.883, 16.545], [5.704, 0.274, 15.71], [10.016, 4.682, 18.615], [1.616, 6.619, 16.624], [4.71, 9.801, 15.475], [1.871, 6.954, 14.471], [0.688, 4.413, 20.162], [6.258, 8.247, 20.14], [10.402, 5.939, 13.794], [6.974, 0.071, 15.197], [4.841, 4.64, 16.543], [3.31, 10.358, 17.973], [8.734, 6.649, 16.302], [5.697, 5.543, 15.036], [7.144, 5.253, 16.736], [9.204, 2.297, 13.312]]}, "run_times": ["melt and quench of 2 cells with the learned potential PET-MAD, 64 runs (166 atoms): 2,030 to 6,661 s each on 4 vCPUs (AMD EPYC, Intel Xeon).", "r²SCAN relaxation, 127 runs (166 atoms): 93 to 760 s each on 16 vCPUs (AMD EPYC, Intel Xeon).", "HSE06 single point, 4 runs (166 atoms): 392 to 608 s each on 16 vCPUs (AMD EPYC)."]}